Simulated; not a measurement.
{"formula": "SrSi7P10", "space_group": "P1", "property": "point defect", "of": {"defect": "interstitial Si"}, "method": {"name": "r²SCAN supercell at one k-point, searched from several starting structures in PBEsol, corrected for its size, and set against HSE06's band edges", "program": "VASP 6.6.1, with our DFT code for the band edges and the permittivity, and pydefect 0.10.1 for the correction", "known_error": "This sort of defect wasn't checked systematically, but donors' levels deeper than 0.1 eV were 0.4 eV from measured ones on average, and anion vacancies' 0.6 eV; formation energies were 0.5 eV off for Schottky and Frenkel pairs, nearly all in halides, and a like calculation of neutral oxygen vacancies was 0.8 eV off."}, "notes": ["Charges from +4 to 0 were calculated, in a supercell of 54 atoms whose images lie 9.5 Å apart. There, at one mean-value k-point, away from Γ, VASP relaxed 19 defect structures with PBEsol, and then, with r²SCAN, the best at each charge that the defect held. A relaxation stops, often at its first step in the second functional, once it is predicted to gain under 4 meV more in the first or 8 meV in the second, and that gain is counted. One that runs out of steps may have up to 50 meV left. The size correction (after Kumagai and Oba) uses a static permittivity of 14.8 to 19.0 by axis."], "caution": "Some of these results are doubtful; see the notes after them.", "values": {"host_band_gap_eV": 1.36, "stable_charges": [2, 1, 0], "further_charges_may_be_stable": true, "transition_levels": [{"charges": "+2/+1", "above_valence_band_eV": 1.28, "below_conduction_band_eV": 0.08, "kind": "shallow donor"}, {"charges": "+1/0", "above_valence_band_eV": 1.34, "below_conduction_band_eV": 0.02, "kind": "shallow donor"}], "formation_energy_with_fermi_level_at_valence_band_top_eV": {"+3": -0.61, "+2": -0.95, "+1": 0.34, "0": 1.68}, "formation_energy_with_fermi_level_in_mid_gap_eV": 0.41, "growth_for_these_energies": {"favours_the_defect": "most", "chemical_potentials_from_elements_at_0_K_eV": {"Si": -0.16}, "in_equilibrium_with": ["solid SiP from the Materials Project", "solid Sr₃Si₈P₁₄ (structure by analogy)"]}, "opposite_growth": {"chemical_potentials_from_elements_at_0_K_eV": {"Si": -0.31}, "in_equilibrium_with": ["solid SiP₂ from the Materials Project", "solid Sr₃Si₈P₁₄ (structure by analogy)"], "adds_to_formation_energy_eV": 0.15}}, "structure": {"cell": {"a": 6.185, "b": 8.095, "c": 8.193, "alpha": 106.77, "beta": 99.14, "gamma": 105.19}, "sites": [["Sr", "1a", -0.0001, 0.0031, 0.0009], ["Si", "1a", 0.0431, 0.8233, 0.4481], ["Si", "1a", 0.2342, 0.5837, 0.0865], ["Si", "1a", 0.4197, 0.2963, 0.7406], ["Si", "1a", 0.4875, 0.6384, 0.5226], ["Si", "1a", 0.5702, 0.0096, 0.363], ["Si", "1a", 0.6662, 0.3803, 0.1713], ["Si", "1a", 0.9501, 0.4617, 0.6196], ["P", "1a", 0.1027, 0.3513, 0.8182], ["P", "1a", 0.2136, 0.7252, 0.6468], ["P", "1a", 0.28, 0.092, 0.4569], ["P", "1a", 0.3508, 0.4269, 0.2509], ["P", "1a", 0.443, 0.8462, 0.081], ["P", "1a", 0.5452, 0.1608, 0.9139], ["P", "1a", 0.6722, 0.5546, 0.7285], ["P", "1a", 0.7579, 0.9046, 0.5586], ["P", "1a", 0.8392, 0.2518, 0.3473], ["P", "1a", 0.9161, 0.6389, 0.1644]], "relaxed_in": "r²SCAN", "starting_structure": "a calculated one from the Open Quantum Materials Database"}, "ground_state": {"method": "r²SCAN", "program": "our DFT code", "energy_above_hull_meV_per_atom": 0, "magnetic_order": "none"}, "notes_on_the_results": {"notes": ["Aligned by the mean electrostatic potential, HSE06's valence-band top lies 0.28 eV below r²SCAN's, and its conduction-band bottom 0.08 eV above r²SCAN's, whose gap is 1.00 eV with the supercell's settings. Unless it is said below, a deep level stays put while those edges move, so its depth changes by that edge's shift.", "The level (+2/+1) is shallow: no deeper state of its electron was found by a search that began in PBEsol, and a hydrogen-like model with a calculated band mass of 0.38 free-electron masses binds it by roughly 0.077 eV. The level (+1/0) is shallow: no deeper state of its electron was found by a search that began in PBEsol, and a hydrogen-like model with a calculated band mass of 0.38 free-electron masses binds it by roughly 0.019 eV.", "At a charge of +2, it has 3 P at 2.29 to 2.34 Å, and one Sr atom has moved 0.9 Å away from it.", "From its element at 0 K, whatever else that would form, it costs 0.16 eV less.", "No run was made at a negative charge, since the search stops where PBEsol shows no level of the defect's own for more electrons, so such a state isn't ruled out.", "With the Fermi level at the valence-band top, the formation energy is 0.58 eV at a charge of +4. By these runs that charge is never stable, and in a larger cell the defect may not keep it.", "With the Fermi level less than 0.47 eV above the valence-band top its energy is below zero, so it would form until it had pushed the Fermi level back.", "The size correction reaches 1.5 eV, so the energy at a charge of +3 is less sure. Only its likeliest places were calculated, so a lower one may have been missed. Only the nearest neighbours are listed, so longer bonds may be left out.", "The remaining notes are on the crystal's structure and ground state.", "At its size, the gap in r²SCAN is typically 20 to 40% too narrow, by our tests, and can be under half the real one."]}, "run_times": {"this_property": ["Our DFT code, r²SCAN single point (18 atoms, 36 k-points): 31 s on 4 vCPUs (AMD EPYC).", "Our DFT code, HSE06 single point with band energies (18 atoms, 45 k-points, bands at 5 k-points): 3.4 min on 32 vCPUs (AMD EPYC).", "Our DFT code, r²SCAN single point with band energies (18 atoms, 60 k-points, bands at 4 k-points): 13 s on 16 vCPUs (AMD EPYC).", "Our DFT code, r²SCAN DFPT Γ-point phonons, permittivity and Born charges with their ground state (18 atoms, 80 k-points, further k-points of its own for the field's response): 3.3 min on 16 vCPUs (AMD EPYC).", "pydefect, finite-size charge corrections, 17 runs: 2 to 3 s each on 4 vCPUs, summing to 43 s.", "Its runs, timed or not, include those on the perfect crystal, and any on an element, but not those behind its hull of competing phases."]}}